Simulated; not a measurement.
{"material": "amorphous SiO₂/largely crystalline HfO₂ with an oxide layer of 75% B and 25% Zr", "family": "dipole layers between amorphous silica and largely crystalline hafnia", "design": {"dopant": "B", "codopant": "Zr", "share": 25}, "added_cations_1e14_per_cm2": {"B": 5.44, "Zr": 1.81}, "method": "Learned potentials made this structure. NEP89 quenched the two films, and PET-MAD relaxed them, and then, with every mass set to 25 u, melted the middle of the stack at 5000 K, held it at 3200 K for 4.5 ps, cooled it to 1400 K in 9 ps and then to 100 K, and relaxed it. r²SCAN at 500 eV (PAW, Γ point, dipole correction) then relaxed it for up to 12 steps, towards 0.12 eV/Å. Atoms tagged 0 stayed where the potentials put them, and those tagged 2 moved as one body. The undoped stacks' and crystalline oxides' values were calculated beforehand in the DFT code, with the same PAW files. A threshold shift is the vacuum step of a blank, which is the same stack with a layer of HfO₂, less this stack's.", "check_against_measurements": "This method missed its check: for six elements, differences between mean shifts were 0.32 V off, where 0.25 was allowed and predicting no change gives 0.44. That supports a large change's direction, and not its size. The other quantities are unchecked. No measured shift was compared for B. No measured shift was compared for Zr.", "limits": "There is no silicon channel, gate metal or fixed charge, and the layer was put at the interface by hand. The potentials have no explicit long-range electrostatics. PET-MAD's energies favour large dipoles more than r²SCAN's do, so it probably exaggerates differences between layers. The slab's free faces can set its gap. The melt's height is fixed by an assumed volume for each oxide, which the added thickness mostly repeats.", "note": "This is one small glass. Its step scatters from glass to glass by 0.6 to 1.2 V, depending on the layer, so only the mean of many is a prediction. A state's shares are as the DFT code divides it among the atoms, and another division would give other shares.", "zero_of_the_shifts": "The blank only adds HfO₂ to HfO₂, which should shift nothing, yet its vacuum step lies 0.26 ± 0.05 V from that of the stack with no layer, for an unknown cause. So the zero of these shifts is unsure by about that much, and those from the blank were mostly more negative than the measured ones. This layer's mean shift is negative from the blank and positive from the stack with no layer, so the calculation doesn't show which way it moves a threshold.", "threshold_shift_of_all_cells_V": {"mean": -0.006, "standard_error": 0.083, "cells": 126, "mean_from_the_stack_with_no_layer": 0.252}, "r2SCAN": {"vacuum_step_hafnia_less_silica_eV": -1.495, "slab_gap_eV": 4.483, "highest_filled_state_shares": {"Si": 0.0, "O": 0.95, "Hf": 0.05, "B": 0.0, "Zr": 0.0}, "lowest_empty_state_shares": {"Si": 0.0, "O": 0.39, "Hf": 0.6, "B": 0.0, "Zr": 0.01}, "threshold_shift_V": -0.358, "largest_force_left_eV_per_angstrom": 0.116, "dopants": {"B": {"effective_coordination_number": 3.12, "oxygen_bond_angstrom": 1.392, "share_of_its_oxygens_on_Si": 0.06, "share_of_its_oxygens_on_Hf": 0.94}, "Zr": {"effective_coordination_number": 4.5, "oxygen_bond_angstrom": 2.026, "share_of_its_oxygens_on_Si": 0.22, "share_of_its_oxygens_on_Hf": 0.78}}, "Si_O_Si_bridges": 46, "oxygens_on_one_Si": 4, "O_O_bonds": 0}, "structure_from_the_learned_potentials": {"cell_angstrom": [10.5, 10.5, 29.0], "elements": "Si Si Si O O O O O Si O O O O O O O O O Si O Si O O O Si O O O O O Si O Si O O Si Si O Si Si Si O O O Si O O O Si O O Si O Si Si O O O O O O O O Si O O O Si Si O Si Si Hf O O Hf Hf O Hf O O O O O O Hf O Hf O Hf Hf O O Hf Hf O O O O Hf O O Hf O O O O Hf Hf Hf O Hf O O O O O Hf O O O O O Hf O Hf Hf O Hf O O O Hf O Hf O O O O O Hf O O O O B O O B Zr B O O O B O O B O O B Zr O O O", "tags": "101000110010010110110100101010110101100011110110011011010001100101011000122122212221121222221212122211121121112211112121112121221111222221211121111111111111111111111", "positions_angstrom": [[5.68, 7.969, 11.575], [5.356, 6.507, 6.015], [5.545, 1.604, 9.341], [4.18, 5.397, 5.854], [1.628, 4.806, 5.782], [1.114, 8.47, 7.949], [4.67, 2.409, 10.429], [5.045, 3.764, 12.586], [8.049, 5.33, 6.226], [6.78, 2.412, 8.679], [0.287, 1.683, 12.555], [6.089, 2.103, 6.162], [2.906, 4.525, 8.078], [3.027, 1.958, 12.503], [0.042, 10.028, 6.15], [8.795, 3.212, 11.757], [6.023, 6.39, 11.876], [6.75, 5.894, 5.421], [3.022, 5.57, 9.374], [6.811, 9.095, 11.922], [1.043, 8.726, 6.356], [5.386, 8.072, 9.974], [2.514, 9.02, 5.797], [9.442, 9.755, 8.483], [0.408, 1.822, 9.615], [4.476, 9.098, 7.701], [2.985, 4.006, 15.534], [7.927, 3.803, 6.735], [1.846, 10.027, 12.455], [8.487, 1.21, 6.932], [9.63, 4.248, 10.826], [1.723, 1.234, 10.368], [0.017, 8.71, 9.106], [10.223, 5.404, 11.794], [3.513, 2.834, 6.141], [1.751, 1.066, 11.991], [9.29, 1.665, 11.816], [0.571, 7.324, 5.696], [4.574, 1.642, 6.514], [4.758, 7.742, 8.535], [4.574, 2.298, 12.041], [9.597, 1.146, 10.316], [6.308, 0.422, 10.17], [4.488, 8.418, 12.581], [0.358, 5.767, 6.135], [0.271, 3.384, 10.011], [0.595, 9.061, 10.569], [5.62, 6.753, 7.597], [9.351, 6.058, 8.661], [1.626, 5.615, 10.166], [8.767, 4.947, 9.672], [4.083, 9.208, 6.12], [4.037, 5.313, 10.684], [1.331, 5.698, 11.77], [9.804, 0.37, 7.354], [9.654, 7.393, 9.458], [4.896, 7.964, 5.395], [0.142, 5.61, 7.756], [4.504, 1.344, 8.119], [8.096, 0.755, 12.366], [4.265, 5.928, 13.655], [0.369, 1.413, 8.059], [4.37, 0.25, 5.696], [4.784, 5.344, 12.184], [9.456, 5.36, 5.4], [2.089, 8.705, 14.583], [3.315, 7.041, 8.701], [0.99, 8.674, 12.107], [6.683, 0.199, 11.752], [8.207, 6.273, 7.547], [3.06, 4.377, 6.454], [7.349, 2.369, 7.143], [8.169, 5.236, 19.43], [9.923, 5.189, 23.548], [6.427, 7.996, 23.604], [4.502, 9.938, 19.419], [1.177, 9.147, 23.173], [9.925, 10.438, 23.549], [8.174, 3.896, 23.177], [5.528, 1.072, 12.539], [1.175, 7.677, 21.782], [1.174, 5.152, 21.59], [2.924, 5.189, 23.544], [6.28, 0.49, 15.673], [6.24, 1.034, 19.828], [2.925, 1.313, 22.074], [7.686, 4.306, 15.287], [8.177, 9.146, 23.177], [6.422, 2.746, 23.605], [6.424, 1.31, 22.079], [1.175, 3.897, 23.172], [8.173, 2.425, 21.791], [4.26, 9.76, 15.629], [2.926, 6.563, 22.074], [6.359, 7.501, 17.598], [4.684, 10.402, 21.592], [1.457, 8.448, 16.805], [2.926, 7.999, 23.599], [4.68, 5.153, 21.592], [4.676, 3.896, 23.174], [10.194, 1.424, 19.887], [2.916, 6.081, 19.861], [1.163, 10.36, 15.726], [8.176, 7.676, 21.788], [8.812, 6.854, 14.262], [6.63, 3.872, 19.296], [8.174, 5.149, 21.594], [4.777, 4.99, 19.485], [8.057, 0.185, 16.553], [1.417, 0.244, 19.408], [4.678, 7.677, 21.786], [9.923, 1.31, 22.077], [1.268, 5.956, 17.823], [1.262, 0.549, 17.537], [8.076, 6.01, 17.522], [4.499, 5.864, 17.692], [8.174, 10.4, 21.594], [4.1, 8.112, 14.494], [6.424, 5.187, 23.551], [6.506, 9.244, 19.433], [2.523, 9.013, 19.321], [1.95, 4.592, 12.748], [1.174, 10.402, 21.59], [9.153, 5.564, 15.725], [9.928, 7.998, 23.6], [2.735, 7.339, 17.997], [4.679, 9.147, 23.175], [1.173, 2.426, 21.783], [0.994, 5.036, 19.466], [8.119, 0.332, 18.543], [4.21, 3.282, 18.751], [10.497, 4.215, 15.321], [6.426, 6.56, 22.078], [4.676, 2.427, 21.785], [9.924, 6.561, 22.076], [6.426, 10.437, 23.553], [2.926, 10.439, 23.543], [5.543, 7.148, 15.708], [2.923, 2.749, 23.598], [6.424, 6.398, 19.737], [5.829, 2.379, 18.186], [3.12, 0.99, 19.945], [9.926, 2.748, 23.602], [9.894, 6.251, 19.962], [5.699, 3.604, 16.365], [1.65, 7.716, 15.557], [0.407, 7.075, 15.095], [4.891, 0.516, 17.605], [7.066, 3.432, 16.096], [4.455, 5.218, 15.677], [7.116, 10.465, 19.356], [9.578, 3.739, 19.304], [1.743, 7.232, 12.165], [9.718, 10.455, 15.563], [10.465, 2.678, 19.39], [1.244, 3.052, 19.104], [1.71, 1.49, 14.833], [5.138, 0.062, 16.252], [2.882, 6.871, 15.814], [7.615, 2.43, 16.872], [9.984, 7.518, 14.109], [1.53, 3.413, 14.405], [4.587, 8.338, 18.145], [10.233, 8.457, 13.133], [7.521, 8.808, 16.831]]}, "structure_after_r2SCAN": {"cell_angstrom": [10.5, 10.5, 29.0], "elements": "Si Si Si O O O O O Si O O O O O O O O O Si O Si O O O Si O O O O O Si O Si O O Si Si O Si Si Si O O O Si O O O Si O O Si O Si Si O O O O O O O O Si O O O Si Si O Si Si Hf O O Hf Hf O Hf O O O O O O Hf O Hf O Hf Hf O O Hf Hf O O O O Hf O O Hf O O O O Hf Hf Hf O Hf O O O O O Hf O O O O O Hf O Hf Hf O Hf O O O Hf O Hf O O O O O Hf O O O O B O O B Zr B O O O B O O B O O B Zr O O O", "tags": "101000110010010110110100101010110101100011110110011011010001100101011000122122212221121222221212122211121121112211112121112121221111222221211121111111111111111111111", "positions_angstrom": [[5.68, 7.977, 11.53], [5.356, 6.507, 6.015], [5.541, 1.61, 9.335], [4.18, 5.397, 5.854], [1.628, 4.806, 5.782], [1.114, 8.47, 7.949], [4.661, 2.427, 10.409], [5.042, 3.785, 12.554], [8.049, 5.33, 6.226], [6.78, 2.412, 8.679], [0.246, 1.788, 12.514], [6.089, 2.103, 6.162], [2.906, 4.525, 8.078], [3.006, 1.985, 12.468], [0.042, 10.028, 6.15], [8.706, 3.23, 11.722], [6.034, 6.4, 11.831], [6.75, 5.894, 5.421], [3.01, 5.568, 9.344], [6.772, 9.113, 11.961], [1.043, 8.726, 6.356], [5.453, 8.085, 9.93], [2.514, 9.02, 5.797], [9.442, 9.755, 8.483], [0.368, 1.836, 9.608], [4.476, 9.098, 7.701], [2.866, 3.988, 15.39], [7.927, 3.803, 6.735], [1.729, 10.088, 12.468], [8.487, 1.21, 6.932], [9.558, 4.261, 10.803], [1.69, 1.279, 10.363], [0.017, 8.71, 9.106], [10.174, 5.417, 11.751], [3.513, 2.834, 6.141], [1.704, 1.122, 11.981], [9.235, 1.698, 11.798], [0.571, 7.324, 5.696], [4.574, 1.642, 6.514], [4.758, 7.742, 8.535], [4.548, 2.323, 12.014], [9.562, 1.148, 10.316], [6.289, 0.428, 10.177], [4.4, 8.416, 12.418], [0.358, 5.767, 6.135], [0.19, 3.397, 9.984], [0.649, 9.099, 10.523], [5.62, 6.753, 7.597], [9.351, 6.058, 8.661], [1.614, 5.58, 10.122], [8.704, 4.967, 9.654], [4.083, 9.208, 6.12], [4.062, 5.29, 10.598], [1.285, 5.692, 11.71], [9.804, 0.37, 7.354], [9.669, 7.386, 9.468], [4.896, 7.964, 5.395], [0.142, 5.61, 7.756], [4.504, 1.344, 8.119], [8.057, 0.781, 12.378], [4.149, 5.945, 13.468], [0.369, 1.413, 8.059], [4.37, 0.25, 5.696], [4.791, 5.348, 12.073], [9.456, 5.36, 5.4], [1.888, 8.532, 14.296], [3.315, 7.041, 8.701], [0.965, 8.676, 12.069], [6.645, 0.214, 11.759], [8.207, 6.273, 7.547], [3.06, 4.377, 6.454], [7.349, 2.369, 7.143], [8.04, 5.072, 19.098], [9.767, 4.954, 23.209], [6.27, 7.76, 23.264], [4.307, 9.806, 19.098], [1.02, 8.912, 22.834], [9.769, 10.204, 23.21], [8.018, 3.661, 22.838], [5.494, 1.101, 12.528], [1.019, 7.442, 21.443], [1.017, 4.917, 21.251], [2.767, 4.954, 23.205], [6.03, 0.161, 15.33], [6.016, 0.85, 19.541], [2.769, 1.078, 21.735], [7.465, 4.334, 14.876], [8.021, 8.911, 22.838], [6.266, 2.511, 23.265], [6.268, 1.075, 21.74], [1.018, 3.662, 22.833], [8.016, 2.19, 21.452], [3.828, 9.775, 15.381], [2.769, 6.328, 21.735], [6.26, 7.452, 17.373], [4.527, 10.167, 21.252], [1.26, 8.298, 16.529], [2.77, 7.764, 23.26], [4.524, 4.918, 21.253], [4.519, 3.661, 22.835], [9.956, 1.228, 19.534], [2.776, 5.846, 19.525], [1.116, 10.257, 15.399], [8.019, 7.441, 21.449], [8.598, 6.87, 14.006], [6.57, 3.678, 18.886], [8.018, 4.914, 21.255], [4.665, 4.745, 19.129], [7.91, 0.01, 16.038], [1.24, 0.124, 19.085], [4.521, 7.442, 21.447], [9.766, 1.075, 21.738], [1.121, 5.774, 17.512], [1.092, 0.373, 17.227], [7.9, 5.908, 17.221], [4.426, 5.725, 17.404], [8.018, 10.165, 21.255], [3.934, 8.044, 14.299], [6.268, 4.952, 23.212], [6.396, 9.111, 18.984], [2.343, 8.879, 19.004], [1.886, 4.566, 12.672], [1.017, 10.167, 21.251], [8.947, 5.534, 15.436], [9.772, 7.763, 23.261], [2.562, 7.199, 17.706], [4.522, 8.912, 22.836], [1.016, 2.19, 21.444], [0.863, 4.809, 19.12], [7.66, 0.479, 17.996], [4.204, 3.045, 18.364], [10.263, 4.126, 15.144], [6.27, 6.325, 21.739], [4.519, 2.192, 21.446], [9.768, 6.326, 21.737], [6.269, 10.202, 23.214], [2.77, 10.204, 23.204], [5.393, 7.174, 15.496], [2.767, 2.514, 23.259], [6.294, 6.206, 19.452], [5.872, 2.181, 17.75], [2.959, 0.833, 19.618], [9.769, 2.513, 23.262], [9.776, 6.036, 19.631], [5.581, 3.465, 15.995], [1.461, 7.567, 15.292], [0.23, 6.917, 14.806], [4.713, 0.4, 17.306], [6.92, 3.335, 15.598], [4.38, 5.124, 15.42], [6.863, 10.385, 18.922], [9.415, 3.554, 18.895], [1.712, 7.226, 12.059], [9.665, 10.332, 15.18], [10.268, 2.472, 19.017], [1.066, 2.795, 18.754], [1.623, 1.485, 14.681], [4.851, -0.063, 15.967], [2.734, 6.764, 15.57], [7.512, 2.256, 16.201], [9.806, 7.457, 13.858], [1.372, 3.397, 14.301], [4.412, 8.2, 17.854], [10.098, 8.414, 12.92], [7.534, 8.663, 16.553]]}, "run_times": ["melt and quench of 2 cells with the learned potential PET-MAD, 64 runs (165 atoms): 2,003 to 8,393 s each on 4 vCPUs (AMD EPYC, Intel Xeon).", "r²SCAN relaxation, 128 runs (165 atoms): 113 to 844 s each on 16 vCPUs (AMD EPYC, Intel Xeon).", "HSE06 single point, 4 runs (165 atoms): 447 to 680 s each on 16 vCPUs (AMD EPYC, Intel Xeon)."]}